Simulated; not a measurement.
{"formula": "K6OCl3", "space_group": "R-3c", "property": "band gap", "method": {"name": "HSE06, without phonons or spin–orbit coupling", "program": "dft", "known_error": "We have no test on such magnets, and in our tests on 44 magnetic insulators of 3d metals HSE06 missed the measured gap by 0.7 eV on average."}, "notes": ["Coordinates of k are in the reciprocal axes of the conventional cell.", "The remaining notes are on the crystal's structure and ground state.", "r²SCAN+rVV10 can choose the wrong magnetic order, or give one to a crystal that really has none."], "values": {"band_gap_eV": 0.77, "gap_type": "indirect", "valence_top_at": "zone-boundary point k = (0, 1, 0.5)", "conduction_bottom_at": "zone-boundary point k = (0.5, 0, 0.5)", "least_direct_gap_eV": 1.04, "least_direct_gap_at": "zone-boundary point k = (0.5, 0, 0.5)"}, "structure": {"cell": {"a": 12.031, "c": 14.658}, "sites": [["K", "36f", 0.027, 0.1841, 0.399], ["O", "6b", 0, 0, 0], ["Cl", "18e", 0.3742, 0, 0.25]], "relaxed_in": "r²SCAN+rVV10", "starting_structure": "a calculated one from the Alexandria database"}, "ground_state": {"method": "r²SCAN+rVV10", "program": "dft", "energy_above_hull_meV_per_atom": 30, "band_gap_eV": 0.65, "magnetic_order": "antiferromagnetic"}, "notes_on_the_results": {"notes": ["The remaining notes are on the crystal's structure and ground state.", "Each spin is spread over several atoms or lies between them. The spin density's absolute value adds up to 0.90 μB per formula unit, and the moments within atomic spheres, without their signs, to 0.06. The state that counts as parallel spins has a net moment of 0.99 μB per formula unit."]}, "run_times": {"this_property": ["HSE06 single point with band energies (20 atoms, 3×3×3 k-mesh, bands at 3 k-points, spin-polarised): 2.8 min on 16 vCPUs (Intel Xeon)."]}}